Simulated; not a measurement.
{"formula": "BaSrSnSe4", "space_group": "Ama2", "property": "second-order optical susceptibility", "method": {"name": "r²SCAN perturbation theory to third order, for the electrons at low frequency with the ions held, on the structure from r²SCAN+rVV10", "program": "The DFT code, with our own scripts for the figures over directions", "known_error": "In our tests on 17 crystals with gaps over 1.5 eV in r²SCAN, a main entry was typically 15% from the one measured with infrared light and at worst 3 times it, in NaNO₂, and small entries were far rougher."}, "notes": ["The response has local fields but no excitons, and keeps r²SCAN's own gap, which is about 2.4 eV on its k-mesh, though a mesh can miss the band edges.", "d is half of χ⁽²⁾, in Voigt's notation with x, y and z along a, b and c. Symmetry, and Kleinman's at low frequency, gives the entries that aren't listed, and all change sign in the inverted crystal.", "A powder's d is Kurtz and Perry's root mean square over orientations, which ignores phase matching. The largest d is a size, without its sign.", "Where a cation has a lone pair, as Pb, Bi and Sn can, r²SCAN can greatly overstate the polar distortion, as it did in PbTiO₃ and Sn₂P₂S₆.", "The values leave out spin–orbit coupling.", "The remaining notes are on the crystal's structure and ground state.", "The gap in r²SCAN+rVV10 is typically 20 to 30% too narrow, by our tests.", "With spin–orbit coupling a gap in r²SCAN+rVV10 is usually too narrow, so it needn't be nearer the real one than the gap without."], "caution": "Some of these results are doubtful; see the notes after them.", "structure": {"cell": {"a": 10.942, "b": 10.936, "c": 7.542}, "sites": [["Ba", "4a", 0, 0, 0], ["Sr", "4b", 0.25, 0.1944, 0.4575], ["Sn", "4b", 0.25, 0.2788, 0.9792], ["Se", "4b", 0.25, 0.0758, 0.8113], ["Se", "4b", 0.25, 0.4396, 0.7395], ["Se", "8c", 0.0605, 0.2785, 0.1739]], "relaxed_in": "r²SCAN+rVV10", "starting_structure": "a calculated one, made by putting other elements into a structure from the Materials Project or the Crystallography Open Database and relaxing it with the learned potential PET-OMat"}, "values": {"powder_d_pm_per_V": 18.9, "largest_d_with_pump_and_harmonic_polarised_alike_pm_per_V": 28.5, "light_polarised_for_that_d": "at θ = 52° from z and φ = 90° from x", "d_pm_per_V": {"d32": -23.2, "d31": 20.6, "d33": -8.31}, "refractive_indices_for_light_polarised": {"along a": 2.326, "along b": 2.292, "along c": 2.371}, "miller_ratio_pm_per_V": 0.218}, "ground_state": {"method": "r²SCAN+rVV10", "program": "dft", "energy_above_hull_meV_per_atom": 20, "magnetic_order": "none"}, "notes_on_the_results": {"notes": ["Miller's ratio is the powder's d over the cube of the mean linear susceptibility. The run bounds its own numerical error at 0.02 pm/V in an entry of d.", "A vibration at Γ is imaginary, at 25i cm⁻¹, so in r²SCAN+rVV10 the crystal would distort, unless zero-point motion or heat holds it. The values are for the structure as it stands."]}, "run_times": {"this_property": ["r²SCAN DFPT Raman tensors and χ⁽²⁾ with their ground state (14 atoms, 48 k-points, further k-points of its own for the field's response): 8.3 min on 16 vCPUs (Intel Xeon)."]}}